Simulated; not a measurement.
{"formula": "TcAlGe", "space_group": "I4mm", "property": "Bader charges", "method": {"name": "r²SCAN, with Bader's analysis of the density", "program": "our DFT code", "known_error": "In our tests on over 100 crystals, our DFT code's and VASP's mean charges of an element differed by 0.01 e in the median, and by about 0.3 e at most, in perchlorates, where our DFT code's match a calculation with all the electrons."}, "notes": ["A Bader charge is not an oxidation state: in a salt it's usually smaller, and in an alloy it also counts how the atoms share the space.", "Our own script averages the atoms' charges, and gives any maximum of the density on a bond between two like atoms of a non-metal or metalloid to those atoms.", "The remaining notes are on the crystal's structure and ground state.", "In an intermetallic compound, boride, carbide or silicide of a transition metal, the gap in r²SCAN can be too wide as well as too narrow."], "structure": {"cell": {"a": 3.22, "c": 8.164}, "sites": [["Tc", "2a", 0, 0, 0], ["Al", "2a", 0, 0, 0.3323], ["Ge", "2a", 0, 0, 0.657]], "relaxed_in": "r²SCAN", "starting_structure": "a calculated one, made by putting other elements into a structure from the Materials Project or the Crystallography Open Database and relaxing it with the learned potential PET-OMat"}, "values": {"mean_charges_e": {"Tc": -1.41, "Al": 1.9, "Ge": -0.49}, "mean_basin_volumes_Å3": {"Tc": 20.5, "Al": 5.9, "Ge": 15.9}}, "ground_state": {"method": "r²SCAN", "program": "our DFT code", "energy_above_hull_meV_per_atom": 0, "magnetic_order": "none"}, "run_times": {"this_property": ["Our DFT code, r²SCAN single point with Bader charges (3 atoms, 864 k-points): 8 s on 4 vCPUs (AMD EPYC)."]}}